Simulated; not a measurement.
{"formula": "URhPO", "space_group": "P4/nmm", "property": "band gap", "method": {"name": "HSE06, without phonons or spin–orbit coupling", "program": "dft", "known_error": "In our tests HSE06 left no gap in two magnets that are measured to have one of about 1 eV or more."}, "notes": ["The calculation keeps the crystal's symmetry, so it could miss a gap that needs orbitals or charges to order, or atoms to pair.", "The remaining notes are on the crystal's structure and ground state.", "A partly filled 5f shell has several states in r²SCAN, and a calculation can end in one that is up to 0.1 eV per atom above the lowest, with another gap and another ranking of the magnetic orders. In our tests, r²SCAN's volumes for metals with moments on uranium ran from 4% too small to 7% too large.", "DFT can miss strong correlation in the 5f bands of uranium, so the real states at the Fermi level may be quite different.", "r²SCAN can give a metal moments that are too large, or that the real one lacks, and can choose the wrong order."], "caution": "Some of these results are doubtful; see the notes after them.", "structure": {"origin_choice": 2, "cell": {"a": 3.863, "c": 8.261}, "sites": [["U", "2c", 0.25, 0.25, 0.3419], ["Rh", "2a", 0.75, 0.25, 0], ["P", "2c", 0.25, 0.25, 0.8361], ["O", "2b", 0.75, 0.25, 0.5]], "relaxed_in": "r²SCAN", "starting_structure": "a calculated one from the Alexandria database"}, "values": {"band_gap_eV": 0.0}, "ground_state": {"method": "r²SCAN", "program": "dft", "energy_above_hull_meV_per_atom": 1, "band_gap_eV": 0.0, "band_gap_with_spin_orbit_eV": 0.0, "magnetic_order": "ferromagnetic", "kind_of_order_is_decided_in_this_method": false}, "notes_on_the_results": {"notes": ["Neither spin has a gap at the Fermi level in HSE06.", "HSE06's state is the lower of two that were found with the d or f orbitals filled differently, by 2 meV per atom.", "The remaining notes are on the crystal's structure and ground state.", "The ground state's moments on uranium are the spins alone, without the orbital moments that spin–orbit coupling brings. The real moments on uranium, and their order, may be quite different, and in many such metals they vanish.", "The magnetic order is undecided, since an order that lay near or below parallel spins in rougher runs has no final run on this structure.", "A distortion to a lower symmetry strains the crystal by up to 0.5% and shifts atoms by up to 0.02 Å, which is averaged out in the structure that is given."]}, "run_times": {"this_property": ["HSE06 single point with band energies, 4 runs (8 atoms, 128 k-points, bands at 8 k-points, spin-polarised): 5.0 to 53 min each on 16 vCPUs, summing to 77 min.", "PBEsol+U single point, 3 runs (8 atoms, 18 k-points, spin-polarised): 5 to 8 s each on 4 vCPUs, summing to 20 s.", "PBEsol+U search for the lowest filling of the orbitals (8 atoms, 18 k-points, spin-polarised, light settings): 1.7 min on 4 vCPUs (Intel Xeon).", "Together these used 21 vCPU-hours."]}}